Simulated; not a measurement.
{"formula": "Na2NiPtO4", "space_group": "P2/m", "property": "band gap", "method": {"name": "HSE06, without phonons or spin–orbit coupling, but for the values that name the coupling", "program": "dft", "known_error": "In our tests on 44 magnetic insulators of 3d metals, HSE06 missed the measured gap, mostly an edge of absorption, by 0.7 eV on average, and was usually too wide."}, "notes": ["Whether the gap is direct is judged in the zone of the magnetic cell, which is twice as large as the crystal's primitive cell and folds its bands.", "Excitations within a partly filled d shell can absorb light far below this gap.", "That is with the moments along c, and is only an estimate, since a magnet's band edges may be other states in the two methods.", "The remaining notes are on the crystal's structure and ground state.", "r²SCAN+U can choose the wrong magnetic order, or give one to a crystal that really has none."], "structure": {"cell": {"a": 5.363, "b": 3.091, "c": 5.487, "beta": 109.02}, "sites": [["Na", "1a", 0, 0, 0], ["Na", "1e", 0.5, 0.5, 0], ["Ni", "1f", 0, 0.5, 0.5], ["Pt", "1g", 0.5, 0, 0.5], ["O", "2m", 0.2407, 0, 0.7043], ["O", "2n", 0.2776, 0.5, 0.2999]], "relaxed_in": "r²SCAN+U (U = 2.4 eV on Ni)", "starting_structure": "a calculated one from the Alexandria database"}, "values": {"band_gap_eV": 2.55, "gap_type": "indirect", "least_direct_gap_eV": 2.59, "band_gap_with_spin_orbit_eV": 2.63, "sizes_of_the_largest_moments_within_atomic_spheres_μB": {"Ni": 1.71}}, "ground_state": {"method": "r²SCAN+U", "program": "dft", "energy_above_hull_meV_per_atom": 0, "band_gap_eV": 1.4, "band_gap_with_spin_orbit_eV": 1.48, "magnetic_order": "antiferromagnetic"}, "notes_on_the_results": {"notes": ["The gap with spin–orbit coupling is HSE06's, plus the 0.08 eV that the coupling adds to the gap in r²SCAN+U on this structure."]}, "run_times": {"this_property": ["HSE06 single point with band energies (16 atoms, 40 k-points, bands at 6 k-points, spin-polarised): 74 s on 16 vCPUs (Intel Xeon)."]}}